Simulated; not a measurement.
{"material": "amorphous Si₈₈B₆Ca₆ oxynitride with 68% N", "nominal_atomic_percent": {"B": 2.47, "Ca": 2.47, "N": 39.96, "O": 18.81, "Si": 36.28}, "how_its_cells_were_made": "The learned potential PET-MAD-S 1.6 cooled 6 melts of about 102 atoms (starting temperature 4000 to 4300 K) at 110 to 120 K/ps, with its pressure corrected to DFT's, to 45% of their starting temperature, and then to 300 K in a few ps. VASP, in r²SCAN+rVV10 without spin, then relaxed each glass's atoms and volume at 0 K. Springs kept the hot anions from pairing. So fast a quench leaves more disorder than a real glass has, and the composition may really crystallise or unmix.", "caution": "Some of these results are doubtful; see the notes after them.", "cell": "Number 6 of 6. One cell's values scatter about the glass's.", "atoms_in_the_cell": {"B": 2, "Ca": 3, "N": 40, "O": 20, "Si": 37}, "structure": {"method": "A learned potential's quench, last relaxed in r²SCAN+rVV10 by our DFT code.", "cubic_cell_side_angstrom": 10.778, "positions_angstrom": {"B": [[3.32, 8.58, 3.14], [1.6, 4.5, 3.43]], "Ca": [[3.82, 9.72, 6.26], [3.09, 6.06, 5.98], [7.18, 2.8, 2.11]], "N": [[6.91, 10.68, 8.9], [1.01, 8.6, 9.22], [2.21, 2.2, 4.51], [10.4, 10.76, 10.47], [9.24, 2.04, 9.02], [9.24, 4.28, 7.26], [5.19, 3.84, 1.51], [9.0, 8.72, 9.48], [7.59, 8.67, 6.99], [0.36, 2.37, 6.49], [2.09, 8.01, 6.7], [9.26, 4.53, 1.51], [3.04, 9.88, 2.78], [0.64, 3.29, 3.05], [6.38, 7.83, 9.29], [2.98, 1.43, 6.89], [0.53, 8.65, 4.08], [2.73, 4.73, 2.59], [9.36, 1.73, 1.45], [0.84, 0.54, 2.74], [7.31, 4.89, 3.35], [5.77, 9.43, 4.96], [4.8, 10.6, 0.32], [6.87, 2.63, 7.6], [5.53, 5.41, 10.05], [4.19, 3.84, 8.09], [7.19, 6.19, 0.96], [2.9, 4.31, 10.57], [0.23, 4.27, 8.92], [9.79, 9.49, 1.95], [3.8, 9.15, 8.69], [7.61, 10.11, 0.73], [3.15, 1.91, 1.83], [0.48, 2.77, 0.34], [1.4, 4.83, 4.82], [10.27, 8.9, 6.82], [1.52, 10.43, 5.46], [3.5, 6.63, 8.72], [3.23, 7.42, 3.73], [6.55, 4.67, 6.17]], "O": [[9.34, 0.79, 3.85], [6.83, 6.98, 4.96], [8.29, 5.73, 9.3], [2.32, 10.72, 10.28], [4.64, 6.45, 1.73], [6.85, 1.8, 10.41], [0.89, 0.22, 8.06], [9.22, 6.97, 2.82], [8.55, 2.79, 5.35], [6.85, 1.21, 4.45], [5.46, 0.43, 2.61], [8.76, 8.95, 4.53], [4.76, 5.45, 4.33], [10.39, 6.67, 8.12], [8.64, 0.25, 6.24], [5.1, 7.68, 6.86], [1.96, 2.45, 9.01], [4.3, 0.65, 4.78], [4.7, 3.03, 5.67], [4.3, 1.19, 9.04]], "Si": [[10.25, 3.03, 7.9], [10.02, 1.63, 10.58], [7.48, 9.05, 8.68], [8.36, 1.24, 5.01], [3.59, 1.92, 5.4], [2.39, 8.02, 8.37], [10.28, 8.23, 8.43], [0.87, 8.82, 5.83], [9.66, 5.32, 8.54], [4.05, 0.35, 1.8], [4.86, 7.76, 8.52], [9.94, 0.4, 2.39], [9.73, 8.41, 3.3], [10.26, 3.3, 1.68], [1.4, 3.63, 10.0], [6.37, 8.2, 5.87], [3.38, 2.29, 8.3], [7.49, 1.6, 8.86], [1.78, 1.94, 2.87], [8.31, 5.69, 2.23], [5.52, 3.56, 6.99], [6.99, 6.35, 10.04], [5.67, 5.38, 1.03], [6.42, 5.45, 4.61], [3.83, 10.55, 9.72], [1.45, 10.08, 3.7], [8.83, 9.39, 6.09], [9.12, 9.64, 0.29], [6.5, 0.14, 10.64], [3.55, 3.63, 1.39], [5.72, 0.08, 4.19], [3.84, 6.0, 3.05], [0.95, 10.3, 9.54], [7.88, 3.67, 6.55], [1.35, 0.91, 6.66], [4.01, 5.05, 9.4], [0.9, 3.24, 5.05]]}}, "density": {"method": "The volume that VASP's r²SCAN+rVV10 gave after the learned potential's quench.", "known_error": "It was 4% from the measured density (root mean square) in 45 oxide glasses and dense films.", "g_per_cm3": 2.73}, "thermal_conductivity": {"method": "Calculated by the harmonic theory of Allen and Feldman, in r²SCAN+rVV10 without spin, by our plane-wave PAW DFT code. That relaxed the cell's atoms again at its volume, to 0.003 eV/Å, and found its force constants by perturbation theory, at 500 eV and Γ. They were interpolated to 4×4×4 wavevectors, with the long-ranged forces of the Born charges. A mode's diffusivity sums its couplings to the others by the heat flux, and we gave that sum's delta function a Gaussian's standard deviation of 1.7 meV, which is four spacings of the lower half of the modes. The modes have Bose–Einstein statistics, and the structure is frozen at every temperature. Anharmonicity, the long free paths of sound waves, any electrons' heat and a film's interfaces are left out.", "known_error": "It usually reads low, and it failed its check on films. For about 55 bulk oxide glasses at room temperature, it gave a median 0.8 of the measured value, and 0.65 to 1.1 for eight in ten. About a quarter of those were measured as diffusivities, which we multiplied by our own heat capacities. For 19 oxide and nitride films the median was 0.8 too, but that range was 0.5 to 1.6, and it predicted the changes between one laboratory's films no better than assuming none. In–Zn and In–Ga–Zn oxides read 0.45 to 0.75, and no oxide of Hf or Zr could be checked. Other temperatures are nearly unchecked, and the cold values can be much lower still, as Si₃N₄'s was at 100 K.", "cautions": ["Some of these results are doubtful; see the notes after them."], "at_300_k_w_per_m_k": 1.1, "along_x_y_and_z_at_300_k_w_per_m_k": [1.22, 1.02, 1.07], "by_temperature_w_per_m_k": {"100 K": 0.427, "150 K": 0.671, "200 K": 0.857, "250 K": 0.996, "300 K": 1.1, "400 K": 1.24, "500 K": 1.33, "600 K": 1.39}, "notes_on_the_results": {"cautions": ["In this cell, halving or doubling the Gaussian changes the value at 100 K by 11%."]}}, "dielectric_response": {"method": "Perturbation theory in r²SCAN+rVV10 by our DFT code, on a shifted 2×2×2 mesh, with the ions' part from the harmonic modes at Γ. One soft mode can dominate that part in a cell.", "known_error": "These weren't themselves checked against measurements. In 356 oxide cells both constants were a median 2% above those of a method in VASP, whose static constant erred by about 25% against measured oxides. That one was 1.6 to 1.8 times too high for five of nine films with much La or Zr, and only 0.4 to 0.6 of the four highest measured constants, those of Nb₂O₅, SrTa₂O₆, LaLuO₃ and a bismuth borate.", "electronic_dielectric_constant": 3.37, "static_dielectric_constant": 7.06, "mean_born_charges_e": {"B": 1.69, "Ca": 2.36, "N": -2.28, "O": -1.93, "Si": 3.22}}, "notes_on_the_results": {"caution": ["In this cell, as last relaxed in r²SCAN+rVV10 by our DFT code, boron has only two neighbours within 2 Å at 1 of 2 sites. The learned potential's fast quench often leaves such atoms, which a real glass needn't have. In r²SCAN+rVV10, cells with them typically have a harmonic mode at 1,800 to 2,100 cm⁻¹, which cells without them lack."]}, "run_times": ["r²SCAN+rVV10 relaxation, perturbation theory with a field and Allen–Feldman sums in our DFT code (102 atoms): 458 s on 16 vCPUs (AMD EPYC)."]}